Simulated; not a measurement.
{"formula": "Ba2ScAlTe5", "space_group": "Cmc2_1", "property": "dielectric response", "method": {"name": "r²SCAN perturbation theory for the field, and r²SCAN+rVV10 finite displacements for the vibrations, at 0 K", "program": "dft", "known_error": "In our tests against measurements, in r²SCAN, electronic permittivities over 5, in transition metals' compounds, were typically 16% too high (12 crystals), and static ones under 20 in those compounds were 13% off (10, mostly measured at room temperature)."}, "notes": ["In our tests on crystals that have gaps under 1.5 eV and no Pb or Bi, the electronic permittivity was up to 40% off.", "The indices and the reflectance, at normal incidence, hold well below the gap and above the vibrations, and the polarisability is by Clausius and Mossotti's relation. A single permittivity is a mean over directions, and the single index and the reflectance follow from the mean electronic permittivity. The principal indices are listed lowest first, and the birefringence is their spread.", "Tensors have x along a and y in the plane of a and b, and a Born tensor is that of the atom at its site's listed position, with a row for each direction of the field. An element's sites are numbered in the structure's order.", "The listed frequencies are harmonic, at Γ and transverse, with each degenerate set given once. Stability away from Γ wasn't calculated.", "The static permittivity is for a cell that keeps its shape, so it leaves out any part from a piezoelectric strain.", "The values leave out spin–orbit coupling.", "The remaining notes are on the crystal's structure and ground state.", "The gap in r²SCAN+rVV10 is typically 20 to 30% too narrow, by our tests.", "With spin–orbit coupling a gap in r²SCAN+rVV10 is usually too narrow, so it needn't be nearer the real one than the gap without."], "caution": "Some of these results are doubtful; see the notes after them.", "structure": {"cell": {"a": 4.408, "b": 19.972, "c": 14.038}, "sites": [["Ba", "4a", 0, 0.1219, 0], ["Ba", "4a", 0, 0.1288, 0.3675], ["Sc", "4a", 0, 0.2065, 0.6626], ["Al", "4a", 0, 0.4367, 0.2573], ["Te", "4a", 0, 0.0496, 0.6493], ["Te", "4a", 0, 0.2952, 0.0271], ["Te", "4a", 0, 0.3093, 0.3109], ["Te", "4a", 0, 0.3479, 0.6819], ["Te", "4a", 0, 0.5004, 0.4161]], "relaxed_in": "r²SCAN+rVV10", "starting_structure": "a calculated one from the Alexandria database"}, "values": {"static_permittivity": 14.2, "electronic_permittivity": 7.19, "ionic_permittivity": 6.97, "refractive_index": 2.68, "principal_refractive_indices": [2.631, 2.639, 2.771], "birefringence": 0.14, "reflectance_below_the_gap": 0.209, "electronic_polarisability_Å3_per_formula_unit": 49.7, "static_permittivity_tensor": [[15.0, 0, 0], [0, 13.1, 0], [0, 0, 14.4]], "electronic_permittivity_tensor": [[7.68, 0, 0], [0, 6.92, 0], [0, 0, 6.97]], "born_charges_e": [{"site": "Ba1", "mean": 2.68, "tensor": [[2.46, 0, 0], [0, 2.62, 0.56], [0, 0.46, 2.97]]}, {"site": "Ba2", "mean": 2.85, "tensor": [[2.66, 0, 0], [0, 2.87, -0.5], [0, 0.04, 3.04]]}, {"site": "Sc", "mean": 3.46, "tensor": [[4.69, 0, 0], [0, 3.28, -0.19], [0, -0.22, 2.4]]}, {"site": "Al", "mean": 2.3, "tensor": [[2.7, 0, 0], [0, 2.21, 0.48], [0, 0.48, 2.0]]}, {"site": "Te1", "mean": -1.94, "tensor": [[-2.56, 0, 0], [0, -2.0, 0.05], [0, 0.06, -1.27]]}, {"site": "Te2", "mean": -2.55, "tensor": [[-3.52, 0, 0], [0, -1.49, 0.09], [0, 0.02, -2.62]]}, {"site": "Te3", "mean": -2.28, "tensor": [[-2.57, 0, 0], [0, -2.15, -0.02], [0, -0.14, -2.1]]}, {"site": "Te4", "mean": -2.42, "tensor": [[-2.05, 0, 0], [0, -2.79, -0.04], [0, -0.09, -2.43]]}, {"site": "Te5", "mean": -2.11, "tensor": [[-1.8, 0, 0], [0, -2.54, -0.15], [0, -0.19, -1.98]]}], "infrared_active_frequencies_cm-1": [24, 36, 37, 47, 50, 56, 60, 62, 63, 64, 71, 74, 75, 79, 83, 86, 89, 91, 94, 94, 95, 100, 104, 110, 116, 117, 120, 123, 124, 130, 136, 136, 155, 198, 200, 203, 211, 251, 284, 285, 350, 357], "permittivity_that_each_adds": [0.69, 0.01, 0.04, 0.5, 0.44, 0.14, 0.14, 0.16, 0.16, 0.0, 0.0, 0.04, 0.0, 0.01, 0.15, 0.02, 0.01, 0.01, 0.11, 0.08, 0.01, 0.01, 0.05, 0.41, 0.18, 0.39, 0.4, 0.13, 0.0, 0.0, 0.08, 0.0, 1.51, 0.4, 0.02, 0.19, 0.03, 0.27, 0.01, 0.12, 0.08, 0.01], "other_optical_frequencies_cm-1": [45, 51, 56, 70, 84, 101, 108, 156, 248], "highest_polar_longitudinal_frequency_cm-1": 358}, "ground_state": {"method": "r²SCAN+rVV10", "program": "dft", "energy_above_hull_meV_per_atom": 7, "magnetic_order": "none"}, "notes_on_the_results": {"notes": ["The least direct gap is only 1.37 eV in r²SCAN+rVV10, whose gaps are usually too narrow, so the electronic permittivity and the figures that grow with it may be too large. In our tests r²SCAN's ε∞ was 7% above measurement in GaAs, but 29% in Cu₂O, whose band edge has d states.", "Of the 6.97 that the ions add to the mean permittivity, 1.51 comes from the vibration at 155 cm⁻¹ (kinetic energy 79% Sc and 21% Te) and 0.69 from that at 24 cm⁻¹ (66% Te and 28% Ba). The polar vibrations' mean frequency, weighted by what each adds and taken over inverse squares, is 58 cm⁻¹.", "The lowest optical vibration's kinetic energy is 66% Te and 28% Ba, and the highest one's 89% Al and 10% Te."]}, "run_times": {"this_property": ["r²SCAN+rVV10 finite-difference Γ-point phonons with their ground state (18 atoms, 81 k-points): 17 min on 16 vCPUs (Intel Xeon).", "r²SCAN DFPT permittivity and Born charges with their ground state (18 atoms, 81 k-points, further k-points of its own for the field's response): 3.1 min on 16 vCPUs (Intel Xeon).", "Together these used 5.3 vCPU-hours."]}}